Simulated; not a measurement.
{"formula": "Sc2GaSi", "space_group": "P2_1/m", "property": "electric field gradients and quadrupole couplings", "method": {"name": "r²SCAN", "program": "dft", "known_error": "In our tests on 74 crystals, 83 quadrupole couplings of various elements lay typically 10% from the measured ones, and within 25% four times in five, though small ones can be far off."}, "notes": ["The gradients are for atoms at rest. Vzz is the tensor's principal value of largest size. A coupling is the size of eQVzz/h, for the isotope's tabulated quadrupole moment Q (Stone, IAEA, INDC(NDS)-0833, 2021). A site's number counts its element's sites in the structure's order."], "caution": "Some of these results are doubtful; see the notes after them.", "values": {"sites": {"Sc1": {"Vzz_1e21_V_per_m2": 0.75, "asymmetry": 0.32, "isotope": "45Sc", "quadrupole_coupling_size_MHz": 4.01, "highest_NQR_line_MHz": 0.85}, "Sc2": {"Vzz_1e21_V_per_m2": 0.71, "asymmetry": 0.1, "isotope": "45Sc", "quadrupole_coupling_size_MHz": 3.76, "highest_NQR_line_MHz": 0.806}, "Ga": {"Vzz_1e21_V_per_m2": -4.15, "asymmetry": 0.96, "Vzz_axis": "at 88° to its shortest bond (to Si)", "isotope": "69Ga", "quadrupole_coupling_size_MHz": 17.2, "highest_NQR_line_MHz": 9.82}, "Si": {"Vzz_1e21_V_per_m2": -1.43, "asymmetry": 0.11}}}, "structure": {"cell": {"a": 5.404, "b": 3.763, "c": 7.852, "beta": 107.68}, "sites": [["Sc", "2e", 0.2004, 0.25, 0.4274], ["Sc", "2e", 0.7138, 0.25, 0.9337], ["Ga", "2e", 0.6252, 0.25, 0.291], ["Si", "2e", 0.1333, 0.25, 0.7907]], "relaxed_in": "r²SCAN", "starting_structure": "a calculated one from the Open Quantum Materials Database"}, "ground_state": {"method": "r²SCAN", "program": "dft", "energy_above_hull_meV_per_atom": 0, "magnetic_order": "none"}, "notes_on_the_results": {"notes": ["By Löwdin's projections, Ga's p orbital along the axis of Vzz holds 1.03 electrons, and the two across it 0.84 each on average. These counts move charge from anions to cations, so they compare only between sites with like neighbours, and to about 0.03 electron. In our tests an imbalance of under 0.2 electron followed the gradient poorly.", "At Sc1, Sc2 and Si, a coarser mesh of k-points may change the gradient by up to a quarter, or by 0.04 × 10²¹ V/m² where it is small.", "Where the asymmetry is near 1, Vzz's sign and axis say little."]}, "run_times": {"this_property": ["r²SCAN single point with electric field gradients, 2 runs (8 atoms): 15 s (1,260 k-points) and 27 s (2,574 k-points) on 16 vCPUs (AMD EPYC).", "r²SCAN single point (8 atoms, 560 k-points): 12 s on 16 vCPUs (AMD EPYC).", "Together these used 14 vCPU-minutes."]}}